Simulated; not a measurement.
{"layers_of": "tmm", "formula": "C4H6", "series": "Only the coverage changes.", "abbreviations": {"tmm": "trimethylenemethane, C4H6"}, "face": "RuAl(110)", "about": "Part of a network of reactions for the thermal atomic layer deposition of RuAl on itself. The slab was cut from the crystal at rev-vdW-DF2's lattice (a = 2.993 Å), and is 6.3 Å thick, with its lowest 50% of atoms held and Al and Ru outermost. In rev-vdW-DF2 its surface energy is 42% above that of the lowest face that was tried, (100), at chemical potentials midway between those of the film's equilibria with its two neighbouring solids. In rev-vdW-DF2's tests of this slab with Cl, CO and an adatom, a finer k-mesh than the energies' moved an energy of adsorption by up to 0.007 eV (0.4%), a wider cell (where the site was the same) by 0.01 eV (0.6%), and more held layers by 0.05 eV (2.7%), where the percentages are of those energies' mean size. The clean slab has no moment in rev-vdW-DF2, but r²SCAN+rVV10 has a magnetic state that is 1 meV an atom lower, which isn't used.", "method": "Plane-wave PAW DFT in our DFT code. rev-vdW-DF2 made the structures and vibrations, from starts that learned potentials proposed, and r²SCAN+rVV10, optB88-vdW and RPBE are single points on those structures. optB88-vdW is close kin to rev-vdW-DF2, so their agreement shows little. RPBE has no dispersion, so it binds large fragments too weakly, to the slab and to each other. A star marks what is adsorbed. Energies are electronic, with no zero-point energy unless they say so. PET-MAD ran with D3 dispersion. The slab is Al32Ru32, with its lowest 32 atoms held, in a cell of 1.01 nm² by 25 Å, with a dipole correction. Its k-mesh is 2×2 shifted for structures and 3×3 for energies, which are extrapolated from a Gaussian smearing of 0.2 eV. Each energy had a search for lower electronic states. rev-vdW-DF2's also tested for a magnet, and the other methods have spin only where it found one. Each layer is the lowest that was found with every copy whole and touching the slab, and with no atom of the slab over about 1.8 Å from its site. It has to repeat with the cell, so an order that doesn't fit is missed. Copies may not come within bonding distance, of about 1.25 single bonds, except by metal, Si or B atoms, or as bare P. Nothing here tests a layer against breaking up, or against a compound of the film.", "known_errors": ["Against 9 binding energies of H, O and small molecules on Ru, Rh and Ir, derived from measurements, the mean absolute error was 0.33 eV (29% of the mean size) in rev-vdW-DF2, 0.49 (43%) in r²SCAN+rVV10, 0.33 (29%) in optB88-vdW and 0.29 (25%) in RPBE. In rev-vdW-DF2, all of them were too strong. RPBE's error is mostly that of NH₃ and two alkanes, which it binds too weakly or not at all. In rev-vdW-DF2, 7 differences between them of over 0.2 eV (0.61 on average) were 25% off, and 100% had the right sign. So rev-vdW-DF2 missed our pass mark (0.2 eV and 25%, with differences under 50% off and 85% right in sign). Trends between faces are barely tested. No measured case had a halogen, a precursor or a large ligand, or was on Mo or a compound.", "Against the 7 densest layers seen in vacuum on Ru and Rh, the mean absolute error was 0.10 of a layer (17% of the mean size) in rev-vdW-DF2, 0.14 (23%) in r²SCAN+rVV10, 0.10 (17%) in optB88-vdW and 0.08 (14%) in RPBE. Ours end where one more molecule binds by under 30 kT, partly at assumed temperatures, and Cl's and Br's were 56% and 31% too dense in rev-vdW-DF2, though slow sticking may limit the measured ones. Against 2 measured falls of binding with coverage on Ru, the mean absolute error was 0.18 eV (41% of the mean size) in rev-vdW-DF2, 0.15 (34%) in r²SCAN+rVV10, 0.18 (40%) in optB88-vdW and 0.07 (16%) in RPBE. So rev-vdW-DF2 met our pass mark (20% in the layers, and 0.2 eV and 50% in the falls). No measured case was of a large ligand, or on Mo or a compound.", "For 42 random fragments and faces, a search twice as long from another seed differed by 0.010 eV a copy on average over 216 counts (4% of their mean change with coverage), and 0.24 at worst, where no atom of the slab had moved by over 0.8 Å. Where one had, it was 0.037 eV a copy on average over 69 counts (11% of their mean change with coverage), and 0.23 at worst.", "In 54 random cases with no spin in the narrower cells, VASP's r²SCAN+rVV10 gave the changes in a copy's mean energy with coverage within 0.011 eV of this program's on average (2.4% of their mean size), and 0.05 eV at worst."], "search": "At each count the learned potential PET-MAD began 64 to 96 relaxations, of ordered and random arrangements and of changes to the lowest. Another learned potential also ranked the lowest, with short anneals. DFT relaxed up to 5 of each count, and a lower one may exist.", "reaction": "4 CH4(g) → tmm* + 5 H2(g)", "how_to_read": "A further copy's energy is the mean for those added since the row before. Structures have z from the clean slab's highest atom, and leave out H. Distances between copies leave out H.", "clean_face_in_rev-vdW-DF2": {"sides_Å": [[10.37, 0.0], [-3.46, 9.77]], "repeats_of_its_smallest_cell": 8, "work_function_eV": 4.91, "highest_atoms_Å": "Al 6.91 6.11 -2.12; Al 1.73 6.11 -2.12; Al 5.18 3.67 -2.12; Al 8.64 1.22 -2.12; Al 0.00 3.67 -2.12; Al 3.46 1.22 -2.12; Al 3.46 8.55 -2.12; Al -1.73 8.55 -2.12; Ru 4.32 6.11 -2.13; Ru -0.86 6.11 -2.13; Ru 2.59 3.67 -2.13; Ru 6.05 1.22 -2.13; Ru 7.78 3.67 -2.13; Ru 0.86 1.22 -2.13; Ru 0.86 8.55 -2.13; Ru 6.05 8.55 -2.13; Al 5.18 7.33 0.00; Al 0.00 7.33 0.00; Al 3.46 4.89 0.00; Al 6.91 2.44 0.00; Al -1.72 4.88 0.00; Al 1.73 2.44 0.00; Al 5.18 0.00 0.00; Al 0.00 0.00 0.00; Ru 6.05 4.89 -0.03; Ru 0.87 4.89 -0.03; Ru 4.32 2.44 -0.03; Ru 7.78 0.00 -0.03; Ru -0.86 2.44 -0.03; Ru 2.59 0.00 -0.03; Ru 2.59 7.33 -0.03; Ru -2.59 7.33 -0.03"}, "layers": [{"copies": 1, "per_nm²": 1.0, "each_further_copy_eV": {"rev-vdW-DF2": 2.73, "r²SCAN+rVV10": 3.02, "optB88-vdW": 2.81, "RPBE": 4.23, "range": "1.50 eV, 47% of their mean size (0.29 eV without RPBE)", "signs": "agree"}, "in_rev-vdW-DF2": {"copies_by_their_bonds": {"C to 1 Ru (×4)": 1}, "bonds_to_the_slab_Å": {"C–Ru": "2.13 to 2.27"}, "mean_bader_charge_e": -0.57, "work_function_eV": 4.41, "largest_move_of_a_slab_atom_Å": 0.25, "structure_Å": "C 1.90 11.58 2.14; C 0.46 11.65 2.22; C -0.08 12.98 2.14; C -0.39 10.44 2.17"}}, {"copies": 2, "per_nm²": 2.0, "each_further_copy_eV": {"rev-vdW-DF2": 2.86, "r²SCAN+rVV10": 3.22, "optB88-vdW": 2.93, "RPBE": 4.53, "range": "1.67 eV, 49% of their mean size (0.36 eV without RPBE)", "signs": "agree"}, "mean_of_all_copies_eV": {"rev-vdW-DF2": 2.8, "r²SCAN+rVV10": 3.12, "optB88-vdW": 2.87, "RPBE": 4.38}, "in_rev-vdW-DF2": {"copies_by_their_bonds": {"C to 1 Ru (×4)": 2}, "bonds_to_the_slab_Å": {"C–Ru": "2.14 to 2.27"}, "to_the_nearest_other_copy_Å": "3.90", "mean_bader_charge_e": -0.6, "work_function_eV": 4.18, "largest_move_of_a_slab_atom_Å": 0.28, "structure_Å": "C 1.66 8.09 2.17; C 3.09 8.02 2.22; C 3.61 6.68 2.17; C 3.95 9.22 2.14; C -1.80 3.21 2.16; C -0.36 3.14 2.22; C 0.15 1.80 2.17; C 0.50 4.33 2.14"}}, {"copies": 3, "per_nm²": 3.0, "each_further_copy_eV": {"rev-vdW-DF2": 3.25, "r²SCAN+rVV10": 3.5, "optB88-vdW": 3.27, "RPBE": 5.1, "range": "1.85 eV, 49% of their mean size (0.25 eV without RPBE)", "signs": "agree"}, "mean_of_all_copies_eV": {"rev-vdW-DF2": 2.95, "r²SCAN+rVV10": 3.24, "optB88-vdW": 3.0, "RPBE": 4.62}, "in_rev-vdW-DF2": {"copies_by_their_bonds": {"C to 1 Al and 1 Ru (×2); C to 1 Ru (×2)": 2, "C to 1 Ru (×4)": 1}, "bonds_to_the_slab_Å": {"C–Al": "2.25 to 2.37", "C–Ru": "2.15 to 2.42"}, "to_the_nearest_other_copy_Å": "3.08 to 3.69", "mean_bader_charge_e": -0.79, "work_function_eV": 4.03, "largest_move_of_a_slab_atom_Å": 0.29, "structure_Å": "C 4.24 10.16 2.25; C 2.89 9.79 1.96; C 2.46 8.37 2.01; C 1.76 10.82 1.93; C 5.14 5.59 2.18; C 6.57 5.66 2.22; C 7.21 4.39 2.13; C 7.33 6.93 2.18; C 1.27 4.89 2.26; C 1.32 3.49 1.97; C 2.65 2.74 1.93; C 0.11 2.65 2.02"}}, {"copies": 4, "per_nm²": 3.9, "each_further_copy_eV": {"rev-vdW-DF2": 4.43, "r²SCAN+rVV10": 4.82, "optB88-vdW": 4.43, "RPBE": 6.49, "range": "2.06 eV, 41% of their mean size (0.39 eV without RPBE)", "signs": "agree"}, "mean_of_all_copies_eV": {"rev-vdW-DF2": 3.32, "r²SCAN+rVV10": 3.64, "optB88-vdW": 3.36, "RPBE": 5.09}, "in_rev-vdW-DF2": {"copies_by_their_bonds": {"C to 1 Al and 1 Ru; C to 1 Ru (×3)": 2, "C to 1 Ru (×4)": 1, "C to 1 Ru (×2)": 1}, "bonds_to_the_slab_Å": {"C–Al": "2.47 to 2.50", "C–Ru": "2.15 to 2.29"}, "to_the_nearest_other_copy_Å": "2.77 to 3.26", "mean_bader_charge_e": -0.63, "work_function_eV": 4.17, "largest_move_of_a_slab_atom_Å": 0.37, "structure_Å": "C 4.55 5.36 2.00; C 5.03 4.03 2.17; C 6.43 3.99 2.30; C 4.16 2.85 2.06; C 6.23 -1.78 2.10; C 7.25 -0.72 2.17; C 8.66 -0.93 2.07; C 6.89 0.66 2.16; C 1.00 4.62 2.09; C 0.20 3.39 2.15; C -1.21 3.44 2.24; C 0.68 2.05 2.01; C -2.27 7.19 2.16; C -1.81 8.49 2.72; C -0.55 8.99 2.13; C -2.40 9.08 3.79"}}, {"copies": 5, "per_nm²": 4.9, "each_further_copy_eV": {"rev-vdW-DF2": 7.36, "r²SCAN+rVV10": 7.8, "optB88-vdW": 7.28, "RPBE": 9.09, "range": "1.81 eV, 23% of their mean size (0.52 eV without RPBE)", "signs": "agree"}, "mean_of_all_copies_eV": {"rev-vdW-DF2": 4.13, "r²SCAN+rVV10": 4.47, "optB88-vdW": 4.14, "RPBE": 5.89}, "in_rev-vdW-DF2": {"copies_by_their_bonds": {"C to 1 Al and 1 Ru; C to 1 Ru (×3)": 1, "C to 1 Al and 1 Ru; C to 1 Ru": 1, "C to 1 Al and 2 Ru; C to 1 Ru; H to 1 Ru": 1, "C to 1 Al and 1 Ru; C to 1 Ru; H to 1 Ru": 1, "C to 1 Ru (×2)": 1}, "bonds_to_the_slab_Å": {"C–Al": "2.18 to 2.42", "C–Ru": "2.16 to 2.33", "H–Ru": "1.79 to 1.90"}, "to_the_nearest_other_copy_Å": "2.98 to 3.16", "mean_bader_charge_e": -0.68, "work_function_eV": 4.37, "largest_move_of_a_slab_atom_Å": 0.41, "structure_Å": "C 0.93 2.02 1.86; C -0.03 3.02 2.20; C 0.39 4.43 2.11; C -1.29 2.44 2.45; C -1.31 7.31 2.05; C -1.37 8.66 2.65; C -0.43 9.60 2.03; C -2.16 8.96 3.72; C 7.05 4.75 2.32; C 6.38 5.96 2.83; C 6.15 6.85 1.65; C 5.79 6.11 4.03; C 5.36 1.91 1.97; C 4.41 2.84 2.63; C 4.12 3.96 1.70; C 3.77 2.65 3.80; C 2.81 7.16 2.16; C 3.06 8.50 2.76; C 4.09 9.41 2.17; C 2.36 8.89 3.85"}}, {"copies": 6, "per_nm²": 5.9, "each_further_copy_eV": {"rev-vdW-DF2": 7.49, "r²SCAN+rVV10": 7.97, "optB88-vdW": 7.52, "RPBE": 9.45, "range": "1.96 eV, 24% of their mean size (0.48 eV without RPBE)", "signs": "agree"}, "mean_of_all_copies_eV": {"rev-vdW-DF2": 4.69, "r²SCAN+rVV10": 5.05, "optB88-vdW": 4.71, "RPBE": 6.48}, "in_rev-vdW-DF2": {"copies_by_their_bonds": {"C to 1 Al and 2 Ru; C to 1 Ru; H to 1 Al; H to 1 Ru": 2, "C to 1 Al and 1 Ru; C to 1 Al and 2 Ru; H to 1 Al; H to 1 Ru": 1, "C to 1 Ru (×2)": 1, "C to 1 Al and 1 Ru (×2); H to 1 Al": 1, "C to 1 Al and 1 Ru; C to 1 Ru": 1}, "bonds_to_the_slab_Å": {"C–Al": "2.11 to 2.51", "C–Ru": "2.15 to 2.37", "H–Al": "1.89 to 2.00", "H–Ru": "1.74 to 1.84"}, "to_the_nearest_other_copy_Å": "2.72 to 3.01", "mean_bader_charge_e": -0.7, "work_function_eV": 4.24, "largest_move_of_a_slab_atom_Å": 0.41, "structure_Å": "C 0.71 2.22 2.05; C 0.29 3.49 2.69; C -0.26 4.35 1.60; C 0.19 3.77 4.00; C -1.41 7.16 2.13; C -1.59 8.49 2.76; C -0.83 9.53 2.07; C -2.31 8.69 3.89; C 6.63 4.55 2.33; C 6.06 5.81 2.79; C 6.04 6.68 1.58; C 5.48 6.09 3.97; C 8.93 -0.21 2.05; C 8.56 0.99 2.83; C 8.32 2.24 2.07; C 8.42 0.94 4.17; C 4.79 1.91 2.33; C 3.96 2.94 2.98; C 3.54 3.89 1.92; C 3.56 2.98 4.26; C 2.65 6.78 2.24; C 2.49 8.15 2.75; C 2.59 9.06 1.55; C 2.18 8.54 3.99"}}], "denser_layers": "The search stopped once further copies bound over 3.5 eV more weakly than a lone one on PET-MAD. Beyond 4 in the cell further copies bind over 3.5 eV more weakly than a lone one in rev-vdW-DF2, so those rows are forced packings. A real layer may saturate well before that.", "whether_the_methods_agree_on_further_copies": {"margin_eV": 0.05, "on_each_member's_sign": {"agree": 6, "disagree": 0}, "on_each_pair's_order": {"agree": 15, "disagree": 0}}, "run_times": ["a search for a fragment's layers with the learned potential PET-MAD (124 atoms): 1,861 s on 16 vCPUs (AMD EPYC).", "anneals by molecular dynamics, and relaxations with a learned potential, and not DFT, 6 runs (74 to 124 atoms): 86 to 120 s each on one shared H100.", "relaxations with a learned potential, and not DFT, 6 runs (74 to 124 atoms): 2 to 3 s each on one shared H100.", "rev-vdW-DF2 relaxation of a slab in our DFT code, 26 runs (64 to 124 atoms): 22 to 504 s each on 16 vCPUs (AMD EPYC, Intel Xeon).", "rev-vdW-DF2 single point on a slab in our DFT code, with a search for lower electronic states, 8 runs (64 to 124 atoms): 15 to 615 s each on 16 vCPUs (AMD EPYC, Intel Xeon).", "r²SCAN+rVV10 single point on a slab in our DFT code, with a search for lower electronic states, 7 runs (64 to 124 atoms): 89 to 324 s each on 16 vCPUs (AMD EPYC, Intel Xeon).", "optB88-vdW single point on a slab in our DFT code, with a search for lower electronic states, 7 runs (64 to 124 atoms): 29 to 57 s each on 16 vCPUs (AMD EPYC, Intel Xeon).", "RPBE single point on a slab in our DFT code, with a search for lower electronic states, 7 runs (64 to 124 atoms): 24 to 173 s each on 16 vCPUs (AMD EPYC, Intel Xeon)."]}